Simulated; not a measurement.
{"formula": "LaYAu2", "space_group": "P4/mmm", "property": "plasma frequency and Fermi velocity", "method": {"name": "r²SCAN", "program": "The DFT code and BoltzTraP2 26.3.1", "known_error": "In our tests on 28 metals, its plasma frequencies missed the measured ones by 13% in the median and were mostly too high, most of all in the magnets Fe and FeSn, at 1.7 and 2.6 times the measured."}, "notes": ["BoltzTraP2 interpolated the bands from 195 irreducible k-points. The sums over the Fermi surface are at 300 K, without spin–orbit coupling. The plasma frequency is Drude's, unscreened. All electrons are taken to have one mean free path λ, which isn't calculated. Correlations that make electrons heavier are left out."], "caution": "The crystal's structure or ground state is in some doubt; see the notes after the results.", "structure": {"cell": {"a": 5.217, "c": 3.665}, "sites": [["La", "1a", 0, 0, 0], ["Y", "1c", 0.5, 0.5, 0], ["Au", "2e", 0, 0.5, 0.5]], "relaxed_in": "r²SCAN", "starting_structure": "a calculated one from the Alexandria database"}, "values": {"plasma_frequency_eV": 4.97, "rms_fermi_velocity_1e5_m_per_s": 6.34, "resistivity_times_mean_free_path_1e-16_ohm_m2": 13.2, "lowest_plasma_frequency_eV": 4.71, "highest_plasma_frequency_eV": 5.46, "resistivity_times_mean_free_path_along_best_axis_1e-16_ohm_m2": 11.0, "resistivity_times_mean_free_path_along_worst_axis_1e-16_ohm_m2": 14.6}, "ground_state": {"method": "r²SCAN", "program": "dft", "energy_above_hull_meV_per_atom": 75, "magnetic_order": "none"}, "notes_on_the_results": {"notes": ["The plasma frequency is 4.71 eV in the ab plane and 5.46 along c, with a root mean square of 4.97. On their own k-mesh, these sums have 0.59 states per eV and atom at the Fermi level.", "The resistivity times λ is 14.6 × 10⁻¹⁶ Ω m² in the ab plane and 11.0 along c, with a harmonic mean of 13.2.", "The remaining notes are on the crystal's structure and ground state.", "Another structure of this formula, one from OQMD in space group Amm2, lies 55 meV per atom below the crystal."]}, "run_times": {"this_property": ["r²SCAN single point with band energies, 3 runs (4 atoms, 432 k-points): from 12 s (bands at 90 k-points) to 31 s (bands at 320 k-points) on 4 vCPUs (Intel Xeon), summing to 57 s.", "BoltzTraP2, band interpolation and Boltzmann transport, 2 runs (4 atoms, 5 bands): 6 s (195 irreducible k-points) and 8 s (90 irreducible k-points) on 4 vCPUs (AMD EPYC).", "Together these used 4.7 vCPU-minutes."]}}